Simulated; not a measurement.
{"defect": "interstitial H", "place": "5.1 Å into the amorphous Al₂O₃ from interface 1, the upper cation-terminated (001) face of In₀.₅Ga₀.₅As under Al₂O₃", "stack": "Al₂O₃ on cation-terminated In₀.₅Ga₀.₅As(001)", "series": ["interstitial H in a stack of Al₂O₃ on cation-terminated In₀.₅Ga₀.₅As(001), by its depth at interface 1, the upper cation-terminated (001) face of In₀.₅Ga₀.₅As under Al₂O₃"], "model": "The clean cell has 262 atoms and is 11.8 × 11.7 Å in the plane. It repeats 19 Å of In₀.₅Ga₀.₅As and 13 Å of amorphous Al₂O₃, with no vacuum. The cell is a periodic stack of 19 Å of In₀.₅Ga₀.₅As(001), at its own r²SCAN lattice in the plane, and 13 Å of amorphous Al₂O₃, of about 3.2 g/cm³. The alloy is ordered, with In and Ga in alternate planes that are normal to the interface. The channel's two faces have 19 In–O, 14 Ga–O and 2 Ga–H bonds. The film has just enough oxygen to close every shell. The learned potentials NEP89 and PET-MAD melted the film and cooled it over about 140 ps, with restraints that kept the faces' chosen bonds, the layers and a small dipole, and kept it from crystallising. It was chosen from several such quenches for a clean gap and a weak field in the channel, in r²SCAN. r²SCAN made and undid 12 defects in it, to let it settle, and relaxed its atoms and its period. A real interface has many local structures, and this is only one model. The disorder of so small a cell leaves a built-in field of about 0.5 V/nm in the film, in HSE06, which shifts its levels with depth.", "method": "Plane-wave PAW DFT in our DFT code, with waves that fade out about a cutoff of 510 eV and end at 561, the one k-point (¼, ¼, ¼) and 0.01 eV of Gaussian smearing. The meta-GGA r²SCAN and the screened hybrid HSE06 each relaxed all the atoms, at a fixed lattice. The learned potential PET-MAD, which knows no charge, relaxed 100 starts near this site and proposed 32 forms. Rough neutral single points, and then the relaxed states' orbitals, suggested which charges could be stable with the Fermi level between about -1.6 and 2.5 eV on HSE06's scale below. No charge past ±4 was tried, nor past ±2 in a cell that differs from the clean one only by an O atom or an added H. r²SCAN relaxed the likeliest forms, and some that were built by rule, with the charge +1, 0 or −1. In each charge that it held, it also relaxed any new form among the lowest two that another learned potential found from those forms and 32 or more distortions. That search had two rounds, whose starts and forms are counted together, repeats included. The second had more and other distortions, and handed up to twice as many forms to r²SCAN. HSE06 relaxed the lowest of them and further starts, with the charge +1, 0 or −1. Each charge's lowest state was then solved again, in every functional, with a free spin and a search for lower electronic states. A charge counts only if it stays at the defect. Its periodic images are removed by this study's own solution of Komsa and Pasquarello's model, with a Gaussian charge and a fitted dipole between layers of calculated permittivity, lined up at the far atoms. As a check, HSE06 relaxed each state again in a cell of twice the area, without that search. A layer's band edges are calculated apart, in the same functional on a k-mesh, and lined up by the potential at its inner atoms. They are the bulk material's, and lack a thin layer's confinement, though a monolayer's are those of the lone sheet. A crystal's have r²SCAN's shift from spin–orbit coupling, which nothing else has, and a glass's lie in the tails of its bands. No energy has vibrations or temperature.", "known_errors": "Against 10 measured levels of dangling bonds at Si and SiC under SiO₂, HSE06 was 0.58 eV off on average (28% of the gap). That failed our check, as it did no better between like cases than predicting no change. On Si its +1/0 levels were on average 0.31 eV too low (28%), and its 0/−1 levels 0.13 eV too high (12%). On SiC those of a C adatom over a second-layer C, which may not be the measured centre, were 2.01 eV too high (62%). Against 46 measured levels of main-group defects in bulk crystals, placed in the middle of such stacks' channels, HSE06 gave a value for 43, and was 0.13 eV off on average (7% of the gap). That missed our marks, but beat predicting no change between like cases. Against 24 measured levels of transition metals placed likewise, HSE06 was 0.18 eV off on average (13% of the gap). That passed our check. Against 9 measured levels in insulators, which are less surely assigned, HSE06 gave a value for 7, and was 0.54 eV off on average (8% of the insulator's calculated gap), mostly too low. That missed our marks, but beat predicting no change between like cases. Against 36 measured valence offsets at insulators, HSE06 was 0.73 eV off on average (36% of their size), mostly too low. That missed our marks, but beat predicting no change between like cases. HSE06's isotropic hyperfine couplings were a median of 22% from 9 measured ones. That missed our marks, but beat predicting no change between like cases. This stack's HSE06 barrier for holes from In₀.₅Ga₀.₅As into amorphous Al₂O₃, as a mean over its interfaces, is 0.50 eV (19%) under one laboratory's measurement. This stack's HSE06 barrier for electrons from the valence edge of In₀.₅Ga₀.₅As into amorphous Al₂O₃, as a mean over its interfaces, is 0.08 eV (2%) under the median of 2 laboratories' measurements. A 4×4 k-mesh moved r²SCAN's formation energies of seven defects by up to 0.03 eV (about 1%) in a stack on Si that is 12 Å wide, and a Si vacancy's by 0.18 eV (about 5%) in one of 11 Å. The search for forms had one round unless the method says two, and it can miss a lower one, above all in a glass. After one round, a harder search put some charge over 0.1 eV lower in r²SCAN in 18 of 70 random defects, by 0.55 eV on average (19% of those formation energies) and up to 1.3. After two, a third round did so in 8 of 50 others, by 0.47 eV on average (23% of those formation energies) and up to 1.0. A state with fewer than two unpaired electrons had our DFT code's light search for lower electronic states, and its standard one lowered none of 180 such states. In 139 defects, VASP's r²SCAN levels on the same structures differed by 0.02 eV on average (0.8% of the first layer's HSE06 gap).", "notes": ["In HSE06 these atoms have left their sites in the clean stack, by up to 1.6 Å: in charge +1, Al195. The energies and levels of such a charge include that rearrangement.", "The defect may have further levels in its own layer's wider gap, since a charge whose orbital lies in the bands of In₀.₅Ga₀.₅As can't be kept on it here.", "A level within about 1 eV of an edge of amorphous Al₂O₃ may be that of a carrier which the glass traps by itself, beside the defect.", "At a level outside the gap of In₀.₅Ga₀.₅As, one of the two charges would in time give its carrier to those bands. It stays at the defect here, since this thin cell's gap is wider or its own atoms hold it."], "conventions": "Edges, levels and orbitals count from each functional's own valence edge of In₀.₅Ga₀.₅As, where that layer comes nearest to the defect. A formation energy has the Fermi level there, and exchanges atoms with H₂ molecules. Atoms keep their numbers in the clean stack. The near atoms' places count from the defect's centre, with z across the layers. Each is at its periodic image nearest that, so a bond may cross the cell's edge. An IAO charge is an atom's charge in our DFT code's intrinsic atomic orbitals. A distortion includes any shift of whole layers against each other, which so small a cell can exaggerate.", "band_edges_eV": {"HSE06": {"In₀.₅Ga₀.₅As": {"valence": 0.0, "conduction": 0.52}, "amorphous Al₂O₃": {"valence": -2.14, "conduction": 3.3}}, "HISS": {"In₀.₅Ga₀.₅As": {"valence": 0.0, "conduction": 0.84}, "amorphous Al₂O₃": {"valence": -2.64, "conduction": 3.87}}, "TASK": {"In₀.₅Ga₀.₅As": {"valence": 0.0, "conduction": 0.83}, "amorphous Al₂O₃": {"valence": -1.66, "conduction": 4.45}}, "r²SCAN": {"In₀.₅Ga₀.₅As": {"valence": 0.0, "conduction": 0.19}, "amorphous Al₂O₃": {"valence": -1.52, "conduction": 2.85}}, "G₀W₀ from HSE06, in the bulk crystal, on HSE06's scale, with no like correction to the defect's levels": {"known_error": "G₀W₀'s edges aren't shown to be better than the hybrids'. It has no vertex terms or vibrations, its gap of Si is 1.41 eV, or 26% over the 1.12 measured at room temperature, and a start from r²SCAN made seven crystals' gaps 6 to 15% narrower.", "In₀.₅Ga₀.₅As": {"valence": -0.53, "conduction": 0.14}}}, "lowest held charges as the Fermi level rises through the gap of In₀.₅Ga₀.₅As": {"HSE06": ["+1"], "HISS": ["+1"], "TASK": ["+1"], "r²SCAN": ["+1"]}, "charge_transition_levels": [{"charges": "+1/−1", "eV": {"HSE06": 2.19, "HISS": 2.39, "TASK": 2.01, "r²SCAN": 1.9}, "against In₀.₅Ga₀.₅As": {"over the conduction edge": ["HSE06", "HISS", "TASK", "r²SCAN"]}, "in_HSE06": {"both_charges_can_be_the_lowest": true, "mass_weighted_distortion_angstrom_root_u": 15.6, "note": "The two charges differ in their bonds, so the distortion and any relaxation energy include that rebonding, which may have a barrier.", "from the edges of In₀.₅Ga₀.₅As, eV": {"over_valence": 2.19, "under_conduction": -1.67}, "from the edges of amorphous Al₂O₃, eV": {"over_valence": 4.33, "under_conduction": 1.11}, "eV in a cell of twice the area": 2.16}}], "charge_states": [{"charge": "+1", "formation_energy_eV": {"HSE06": -1.76, "HISS": -1.96, "r²SCAN": -1.44}, "in_HSE06": {"net_spin_moment_mu_B": 0, "atoms": [{"atom": "H263", "bonds_angstrom": {"O164": 0.961}, "iao_charge": 0.38}, {"atom": "O132", "bonds_angstrom": {"Al154": 1.749, "Al244": 1.836, "Al218": 1.929}, "bond_angles_degrees": [88.5, 124.0, 139.5], "iao_charge": -0.89, "iao_charge_in_the_clean_stack": -0.89}, {"atom": "Al152", "bonds_angstrom": {"O160": 1.782, "O189": 1.787, "O229": 1.795, "O131": 1.805}, "bond_angles_degrees": [97.2, 98.1, 101.7, 110.9, 112.3, 133.3], "iao_charge": 1.35, "iao_charge_in_the_clean_stack": 1.33}, {"atom": "Al151", "bonds_angstrom": {"O129": 1.738, "O185": 1.751, "O253": 1.773, "O131": 1.796}, "bond_angles_degrees": [100.6, 101.7, 105.1, 108.4, 111.4, 126.2], "iao_charge": 1.33, "iao_charge_in_the_clean_stack": 1.31}, {"atom": "O160", "bonds_angstrom": {"Al152": 1.782, "Al244": 1.855, "Al195": 1.978}, "bond_angles_degrees": [107.2, 113.9, 127.2], "iao_charge": -0.88, "iao_charge_in_the_clean_stack": -0.9}, {"atom": "Al154", "bonds_angstrom": {"O224": 1.736, "O132": 1.749, "O150": 1.783, "O257": 1.79}, "bond_angles_degrees": [93.3, 98.1, 101.3, 102.8, 130.7, 136.2], "iao_charge": 1.36, "iao_charge_in_the_clean_stack": 1.3}, {"atom": "O191", "bonds_angstrom": {"Al168": 1.748, "Al148": 1.787, "Al244": 1.843}, "bond_angles_degrees": [100.8, 103.4, 135.5], "iao_charge": -0.91, "iao_charge_in_the_clean_stack": -0.9}, {"atom": "O164", "bonds_angstrom": {"H263": 0.961, "Al223": 1.832, "Al233": 1.856}, "bond_angles_degrees": [113.1, 115.4, 120.2], "iao_charge": -0.76, "iao_charge_in_the_clean_stack": -0.89}], "new_bonds_angstrom": {"O160–Al195": 1.98, "O164–H263": 0.96, "Al181–O204": 1.93, "O191–Al244": 1.84, "Al195–O243": 1.79, "Al218–O228": 2.12, "Al218–O254": 2.04}, "broken_bonds_angstrom": {"O132–Al152": 2.9, "Al151–O160": 2.71, "Al154–O191": 2.92, "O164–Al195": 3.29, "O204–Al208": 2.81, "O243–Al244": 2.62}, "largest_move_of_a_host_atom_angstrom": {"within 5 Å": 1.61, "beyond": 0.89}, "included_correction_for_periodic_images_eV": 0.06, "near_atoms_angstrom": {"H263": [0.0, 0.0, 0.0], "O164": [0.54, -0.73, 0.3], "O139": [-1.75, 0.98, -0.29], "O182": [0.31, 1.24, -2.06], "Al233": [0.65, -2.18, -0.86], "Al223": [2.11, -0.41, 1.2], "O149": [-0.99, -1.58, -1.62], "Al138": [-2.27, -0.67, -0.82], "O185": [-0.57, 0.73, 2.41], "Al195": [-2.05, 0.94, 1.45], "O230": [-2.37, -1.01, 0.94], "O203": [2.77, 0.43, -0.37], "Al241": [-0.3, -0.34, -2.85], "Al147": [2.03, 1.48, -1.63], "Al151": [0.52, 2.07, 2.12], "Al130": [-1.56, 1.9, -1.78], "O256": [1.27, -1.38, -2.45], "O131": [0.59, 3.08, 0.64], "O129": [2.06, 1.25, 2.19], "O160": [-1.96, 2.91, 1.46], "O229": [-1.32, 3.64, -1.32], "Al152": [-0.97, 3.96, 0.41], "O253": [0.59, 3.06, 3.59], "Al244": [-3.69, 3.53, 1.72], "O150": [-4.22, 3.41, -0.04], "O189": [-0.75, 5.72, 0.3], "Al168": [4.89, 3.12, 1.25], "O132": [-3.32, 5.31, 1.44], "Al154": [-4.12, 5.19, -0.11], "Al218": [-3.06, -5.15, 2.86], "O257": [-3.64, 5.34, -1.83], "O191": [-5.5, 3.72, 2.01], "Al148": [-5.72, 3.12, 3.68], "O224": [-5.37, -5.35, 0.0]}}, "change of HSE06's formation energy in a cell of twice the area, eV": 0.03, "higher_forms_without_the_electronic_search": {"r²SCAN": [{"eV_higher": 0.21, "net_spin_moment_mu_B": 0, "new_bonds_angstrom": {"O160–Al195": 1.98, "O164–H263": 0.96, "O191–Al244": 1.9, "Al195–O243": 1.81}, "broken_bonds_angstrom": {"O132–Al152": 2.66, "Al151–O160": 2.58, "Al154–O191": 2.83, "O164–Al195": 3.33, "O243–Al244": 2.45}}, {"eV_higher": 0.46, "net_spin_moment_mu_B": 0, "new_bonds_angstrom": {"O164–H263": 0.97, "Al195–O243": 1.81}, "broken_bonds_angstrom": {"O132–Al152": 2.61, "O164–Al195": 3.04}}, {"eV_higher": 0.84, "net_spin_moment_mu_B": 0, "new_bonds_angstrom": {"Al151–O164": 2.03, "O160–Al195": 2.18, "O164–H263": 0.98, "Al195–O243": 1.94, "O209–Al233": 1.9}, "broken_bonds_angstrom": {"Al130–O182": 2.31, "O164–Al233": 3.65}}, {"eV_higher": 1.06, "net_spin_moment_mu_B": 0, "new_bonds_angstrom": {"Al130–O150": 1.99, "O182–H263": 0.97}, "broken_bonds_angstrom": {"Al130–O182": 3.22}}, {"eV_higher": 1.23, "net_spin_moment_mu_B": 0, "new_bonds_angstrom": {"O164–H263": 0.99, "O209–Al233": 1.96}, "broken_bonds_angstrom": {"O164–Al233": 2.5}}, {"eV_higher": 1.27, "net_spin_moment_mu_B": 0, "new_bonds_angstrom": {"O182–H263": 1.0}, "broken_bonds_angstrom": {"Al130–O182": 2.72}}]}}, {"charge": "−1", "formation_energy_eV": {"HSE06": 2.61, "HISS": 2.81, "r²SCAN": 2.35}, "in_HSE06": {"net_spin_moment_mu_B": 0, "atoms": [{"atom": "H263", "bonds_angstrom": {"Al151": 1.686, "Al195": 1.707}, "bond_angles_degrees": [98.3], "iao_charge": -0.26}], "new_bonds_angstrom": {"Al151–H263": 1.69, "O165–Al213": 2.06, "Al195–H263": 1.71}, "largest_move_of_a_host_atom_angstrom": {"within 5 Å": 0.3, "beyond": 0.16}, "localised_orbitals": [{"eV": -0.91, "spin": "both", "filling": 1.0, "share_on_the_near_atoms": 0.63, "largest_shares": {"H263": 0.26, "O131": 0.1, "O164": 0.09, "O185": 0.07}}], "included_correction_for_periodic_images_eV": 0.07, "near_atoms_angstrom": {"O164": [0.59, -0.88, 0.43], "Al195": [-0.8, 0.09, 0.95], "H263": [0.27, 1.35, 0.53], "O139": [-1.88, 0.8, -0.28], "Al233": [0.69, -2.15, -0.8], "Al223": [2.01, -0.2, 1.33], "O182": [0.27, 1.2, -2.1], "O149": [-0.98, -1.67, -1.67], "O230": [-2.02, -1.33, 0.86], "Al138": [-2.32, -0.84, -0.85], "O185": [-0.52, 0.59, 2.63], "O203": [2.72, 0.4, -0.34], "Al241": [-0.32, -0.39, -2.85], "Al147": [1.98, 1.39, -1.61], "Al130": [-1.59, 1.8, -1.69], "Al151": [0.26, 2.17, 2.0], "O256": [1.25, -1.4, -2.49]}}, "change of HSE06's formation energy in a cell of twice the area, eV": -0.02, "higher_forms_without_the_electronic_search": {"r²SCAN": [{"eV_higher": 0.48, "net_spin_moment_mu_B": 0, "new_bonds_angstrom": {"Al138–H263": 1.64, "O139–Al244": 1.79, "Al143–O184": 2.07, "O149–Al177": 1.89, "Al195–H263": 1.82, "O209–Al233": 2.04, "Al220–O228": 2.01, "Al241–H263": 1.8}, "broken_bonds_angstrom": {"In99–O184": 2.74, "O132–Al244": 3.04, "Al138–O139": 2.71, "O149–Al233": 2.98, "O149–Al241": 2.33, "O205–Al244": 3.02}}, {"eV_higher": 0.66, "net_spin_moment_mu_B": 0, "new_bonds_angstrom": {"O131–Al237": 2.22, "Al143–O184": 2.0, "Al147–H263": 1.7, "Al181–H263": 1.79}, "broken_bonds_angstrom": {"In99–O184": 2.67}}, {"eV_higher": 1.25, "net_spin_moment_mu_B": 0, "new_bonds_angstrom": {"Al152–H263": 1.79, "Al181–H263": 1.71}, "broken_bonds_angstrom": {"O132–Al152": 2.94}}]}}], "charges_tried_and_not_held": {"HSE06": {"0": "a hole lay in the stack's own filled states, wholly or in part"}, "r²SCAN": {"0": "an electron lay in the stack's own empty states, wholly or in part"}}, "agreement_of_the_functionals": {"formation_energies_of_one_sign": "2 of 2"}, "run_times": ["r²SCAN relaxation in our DFT code, 28 runs (262 to 263 atoms): 171 to 1,930 s each on 16 vCPUs (AMD EPYC, Intel Xeon, Intel Xeon 6975P-C).", "search of the defect's forms with the learned potential PET-MAD, 2 runs (263 atoms): 323 to 690 s each on 16 vCPUs (AMD EPYC).", "r²SCAN single point with a search for lower states in our DFT code, 4 runs (262 to 263 atoms): 114 to 415 s each on 32 vCPUs (AMD EPYC, Intel Xeon).", "r²SCAN rough single points on the proposed forms in our DFT code, 8 runs (263 atoms): 133 to 318 s each on 16 vCPUs (AMD EPYC, AMD EPYC 9755, Intel Xeon, Intel Xeon 6975P-C).", "relaxations with a learned potential, and not DFT, 4 runs (263 atoms): 10 to 14 s each on one shared H100.", "HSE06 relaxation in our DFT code, 3 runs (262 to 263 atoms): 330 to 470 s each on 32 vCPUs (AMD EPYC).", "HSE06 single point with a search for lower states in our DFT code (262 atoms): 55 s on one H200.", "HSE06 relaxation in our DFT code, 3 runs (263 to 525 atoms): 36 to 74 s each on one H100.", "HSE06 single point with a search for lower states in our DFT code, 2 runs (263 atoms): 54 to 55 s each on one H100.", "HISS single point with a search for lower states in our DFT code, 3 runs (262 to 263 atoms): 69 to 74 s each on one H100.", "TASK single point with a search for lower states in our DFT code, 2 runs (263 atoms): 16 to 18 s each on one H100.", "TASK single point with a search for lower states in our DFT code (262 atoms): 143 s on 32 vCPUs (AMD EPYC).", "r²SCAN relaxation in our DFT code (262 atoms): 16 s on one H100.", "HSE06 relaxation in our DFT code (524 atoms): 81 s on one H200."]}